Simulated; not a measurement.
{"formula": "V2CSb", "space_group": "R-3m", "property": "Bader charges", "method": {"name": "r²SCAN, with Bader's analysis of the density", "program": "our DFT code", "known_error": "In our tests on over 100 crystals, our DFT code's and VASP's mean charges of an element differed by 0.01 e in the median, and by about 0.3 e at most, in perchlorates, where our DFT code's match a calculation with all the electrons."}, "notes": ["A Bader charge is not an oxidation state: in a salt it's usually smaller, and in an alloy it also counts how the atoms share the space.", "Our own script averages the atoms' charges, and gives any maximum of the density on a bond between two like atoms of a non-metal or metalloid to those atoms.", "Electrons between the atoms, as in an electride, count as an atom's unless the density has a maximum there.", "The values leave out spin–orbit coupling.", "The remaining notes are on the crystal's structure and ground state.", "r²SCAN can give a metal moments that are too large, or that the real one lacks, and can choose the wrong order."], "values": {"mean_charges_e": {"V": 1.25, "C": -1.87, "Sb": -0.63}, "mean_basin_volumes_Å3": {"V": 9.6, "C": 11.9, "Sb": 24.0}}, "structure": {"cell": {"a": 3.164, "c": 19.078}, "sites": [["V", "6c", 0, 0, 0.2836], ["C", "3a", 0, 0, 0], ["Sb", "3b", 0, 0, 0.5]], "relaxed_in": "r²SCAN", "starting_structure": "a calculated one from the Alexandria database"}, "ground_state": {"method": "r²SCAN", "program": "our DFT code", "energy_above_hull_meV_per_atom": 96, "magnetic_order": "antiferromagnetic"}, "run_times": {"this_property": ["Our DFT code, r²SCAN single point with Bader charges (8 atoms, 1,024 k-points, spin-polarised): 15 s on 16 vCPUs (AMD EPYC)."]}}